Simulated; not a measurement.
{"property": "core-level binding energies and their shifts (XPS)", "surface": "α-cristobalite SiO₂(101) with 4.9 Si–CH₃ per nm²", "species": "CO (carbon monoxide), after a reaction on the surface. It has become C2H3O (with CH3 from the slab, bonded to the surface's Si). Within the slab 1 Si–C bond opened.", "structure_from": "r²SCAN+rVV10 in our DFT code relaxed it, after a search with a learned potential. That search was for the whole adsorbate and met this product on the way, so other products may lie lower, and the barrier to it wasn't calculated. In that functional it lies at -0.15 eV from the clean slab and the free adsorbate.", "series": ["Core levels of the products of the adsorption of light diatomic gases on α-cristobalite SiO₂(101) with 4.9 Si–CH₃ per nm², changing the molecule", "Core levels of the products of the adsorption of CO on α-cristobalite SiO₂(101), changing how the surface is ended"], "slab": "The slab was cut from the bulk crystal, with two sheets of tetrahedra. Its lowest layers are held at the bulk's places, and their cut bonds are capped with H. Its top was annealed with the learned potential PET-MAD-S 1.6, and r²SCAN+rVV10 then chose among several forms. Here its cell has 57 O, 32 Si, 32 H and 9 C in all, on 1.63 nm², which makes 0.61 of the added species per nm².", "definition": "A binding energy is the energy that takes one electron out of that atom's core shell, with the other electrons relaxed and the nuclei held, as in the main line of an X-ray photoelectron spectrum (XPS). It counts from the clean face's vacuum level, with the substrate's own lines held where they are on the clean face, as spectra are aligned in practice. A measured spectrum counts from the sample's Fermi level, and so lies several eV lower, so it's the distances between the lines here, the substrate's included, that compare with one. A shift is this line less the other, so that a positive one is a higher binding energy. Its initial-state part is the change in the depth of the shell's Kohn–Sham level without a hole, and its final-state part is the rest, which is negative where the hole is better screened. Satellites, multiplets and vibrations are left out.", "method": "Plane-wave PAW DFT in VASP 6.6.1, in r²SCAN, HSE06 and PBEsol, all on that one structure, with a cutoff of 450 eV, real-space projectors, Gaussian smearing of 0.05 eV, the Γ point, and the Coulomb kernel cut off across the vacuum. The PAW files are O, Si_GW, H and C. Each energy is the difference of two self-consistent total energies, with and without the hole (ΔSCF). The hole is spherical and has no spin, and the rest of the core is frozen. The runs have no spin. The electron leaves the slab. Our own classical correction turns the thin slab, with a hole in every cell, into a thick solid with one hole. It treats the hole as a charge in a layered dielectric (after Komsa and Pasquarello, Phys. Rev. Lett. 110, 095505, 2013), whose permittivity is the slab's own answer to a field in r²SCAN. With a hole the bands' fillings are held, with few or no empty bands, so VASP's warnings of too few bands and of their order are expected. The energy is minimised until a step gains under 3 meV, or for at most 16 steps (twice, if those still gain over 30), in PBEsol from the ground state's orbitals, and then in each other functional from the last one's. That aims at the state which grows out of the ground state, though where the hole pulls an empty level down, electrons can drift into it. Charges are Bader's, from critic2, and count the hole's own. They're only a rough guide to a shift, since a hole makes its atom's basin swell, and the border between two atoms of one element moves easily. So a species' gain of Bader electrons overstates what the hole draws from the slab, most of all where its atom is bonded to the surface. A bond here is a distance within about 0.4 Å of the sum of two covalent radii.", "scale": "The calculation gives only differences, so each functional is made to match one measured line of each element, which no shift depends on: C 1s at 290.84 eV in CH4 gas (as given by Wang and Chong, 2025); O 1s at 539.9 eV in H2O gas (as given by Ozaki et al., 2016); Si 2p3/2 at 107.1 eV in SiH4 gas (our estimate from the 107.3 eV that Ozaki et al., 2016 give for Si 2p, which we take for the doublet's centre).", "known_errors": "Our lab check was on OH, water and small molecules on oxides, half of them on TiO₂. r²SCAN missed 14 measured shifts between two lines of one element in one sample by 0.30 eV on average, or 11% of their mean size (HSE06 by 0.31 eV and PBEsol by 0.29 eV), and by 1.1 at most, and had the right sign in 14 of the 14 of 0.2 eV or more. It missed 4 distances between lines of unlike elements by 0.34 eV on average, or 0.16% (HSE06 by 0.26 eV and PBEsol by 0.53 eV), and by 0.5 at most. That met our own marks. It had no case like this one, with such a species on this sort of substrate, so these values' errors may be larger. On the molecules by which we chose the PAW files, r²SCAN's shifts differed on average from those of all-electron PySCF, whose whole core relaxes, by 0.05 eV for C (1%; 10 molecules; 0.03 eV in the final-state part alone), 0.03 eV for O (2%; 8 molecules; 0.05 eV in the final-state part alone) and 0.18 eV for Si (7%; 6 molecules; 0.11 eV in the final-state part alone). In tests on a few insulators and semiconductors, a line moved by 0.03 eV on average and 0.16 at most with the holes twice as far apart, at the same coverage (21 holes, in PBEsol); by 0.03 eV on average and 0.10 at most with a thicker slab (9 holes, in PBEsol); by 0.01 eV on average and 0.08 at most with a finer k-mesh (15 holes, in PBEsol); by 0.03 eV on average and 0.13 at most with a cutoff of 600 eV and exact projectors (9 holes, in r²SCAN). Between our thin slabs of one compound, the distance of the substrate's own lines from each other varies by up to about 0.4 eV (0.7 in SrTiO₃). No shift of a surface species from a free molecule was checked against measurements, and such a one also has the error of the face's vacuum level. The lines are for this coverage, and include the field of the species in the other cells. In three PBEsol tests outside metals, a quarter of the coverage moved a line by 0.14 to 0.37 eV, or 14 to 27% of the species' change to the vacuum level. A line also depends on its structure: bonds 0.02 Å shorter moved one molecule's Hf 4f by 0.22 eV.", "substrate": {"about": "Its own lines are of a hole on one atom near the clean slab's middle, which is only 4 Å under its outermost atoms, moved by their initial-state shifts to the mean of that element's atoms there.", "binding_energy_eV": {"Si 2p3/2": {"r²SCAN": 107.46, "HSE06": 107.46, "PBEsol": 107.22}, "O 1s": {"r²SCAN": 536.82, "HSE06": 536.75, "PBEsol": 536.8}}, "electronic_permittivity_in_the_slab's_middle_in_r²SCAN": 2.3, "change_of_the_vacuum_level_from_the_clean_face's_in_r²SCAN_eV": 0.14}, "lines": [{"line": "C 1s", "atom": "C1", "which_is": "C in CO, bonded to O, and to C and Si of the surface", "atoms_like_it_with_itself": 1, "bond_lengths_ang": {"O": [1.22], "surface C": [1.51], "surface Si": [1.91]}, "height_over_the_clean_face's_outermost_heavy_atom_ang": -0.4, "doubt": "Its energy was slow to settle, probably as electrons drifted into a level that the hole pulls down. So every functional's value may include some or all of that transfer, and a measured line may be split, or lie higher. ", "binding_energy_eV": {"r²SCAN": 291.86, "HSE06": 292.04, "PBEsol": 291.84}, "shifts": [{"from": "free CO's C bonded to O", "eV": {"r²SCAN": -4.48, "HSE06": -4.48, "PBEsol": -4.55}, "initial-state_part_in_r²SCAN_eV": -1.02, "final-state_part_in_r²SCAN_eV": -3.46}], "in_r²SCAN": {"bader_charge_without_and_with_the_hole_e": [0.35, -0.29], "species'_gain_of_bader_electrons_with_the_hole": 0.84, "correction_for_the_hole's_images_already_included_eV": 2.01}}, {"line": "O 1s", "atom": "O2", "which_is": "O in CO, bonded to C", "atoms_like_it_with_itself": 1, "bond_lengths_ang": {"C": [1.22]}, "height_over_the_clean_face's_outermost_heavy_atom_ang": 0.0, "binding_energy_eV": {"r²SCAN": 536.82, "HSE06": 536.84, "PBEsol": 536.85}, "shifts": [{"from": "the substrate's own line", "eV": {"r²SCAN": 0.0, "HSE06": 0.09, "PBEsol": 0.06}, "initial-state_part_in_r²SCAN_eV": 0.2, "final-state_part_in_r²SCAN_eV": -0.2}, {"from": "free CO's O bonded to C", "eV": {"r²SCAN": -5.83, "HSE06": -5.76, "PBEsol": -5.89}, "initial-state_part_in_r²SCAN_eV": -3.04, "final-state_part_in_r²SCAN_eV": -2.79}], "in_r²SCAN": {"bader_charge_without_and_with_the_hole_e": [-1.14, -0.66], "species'_gain_of_bader_electrons_with_the_hole": 0.52, "correction_for_the_hole's_images_already_included_eV": 2.03}}, {"line": "Si 2p3/2", "atom": "Si3", "which_is": "surface Si bonded to 3 O, and to C of the species", "atoms_like_it_with_itself": 1, "bond_lengths_ang": {"O": [1.6, 1.62, 1.62], "species C": [1.91]}, "height_over_the_clean_face's_outermost_heavy_atom_ang": -2.3, "binding_energy_eV": {"r²SCAN": 107.11, "HSE06": 107.16, "PBEsol": 106.9}, "shifts": [{"from": "the substrate's own line", "eV": {"r²SCAN": -0.36, "HSE06": -0.3, "PBEsol": -0.32}, "initial-state_part_in_r²SCAN_eV": -0.17, "final-state_part_in_r²SCAN_eV": -0.19}], "in_r²SCAN": {"bader_charge_without_and_with_the_hole_e": [3.12, 2.95], "correction_for_the_hole's_images_already_included_eV": 1.93}}, {"line": "C 1s", "atom": "C4", "which_is": "surface C bonded to 3 H, and to C of the species", "atoms_like_it_with_itself": 1, "bond_lengths_ang": {"H": [1.09, 1.1, 1.1], "species C": [1.51]}, "height_over_the_clean_face's_outermost_heavy_atom_ang": 0.5, "binding_energy_eV": {"r²SCAN": 289.91, "HSE06": 289.95, "PBEsol": 289.88}, "in_r²SCAN": {"bader_charge_without_and_with_the_hole_e": [-0.07, -1.15], "correction_for_the_hole's_images_already_included_eV": 2.09}}], "agreement_of_the_functionals": {"shifts_whose_sign_they_agree_on": 3, "shifts_whose_sign_they_disagree_on": 0, "other_shifts_within_0.1_eV_of_zero_in_one_or_more": 1, "their_mean_span": "0.09 eV, or 3% of the shifts' mean size"}, "clean_face's_top_atoms'_binding_energies_in_r²SCAN_eV": ["C bonded to 3 H and Si, 0.0 Å deep: 289.29", "Si bonded to 3 O and C, 1.7 Å deep: 107.06", "O bonded to 2 Si, 1.7 Å deep: 536.93", "Si bonded to 4 O, 2.8 Å deep: 107.51", "C bonded to 3 H and Si, 0.5 Å deep: 289.20", "Si bonded to 3 O and C, 2.2 Å deep: 107.03", "O bonded to 2 Si, 2.4 Å deep: 536.92", "O bonded to 2 Si, 2.8 Å deep: 536.84"], "structure": {"about": "In Å, with z along the outward normal. The atoms with lines are numbered, and the rest of the species and the slab's nearest atoms follow.", "cell_ang": [[12.857, 0.0, 0.0], [-2.052, 12.692, 0.0], [0.0, 0.0, 21.0]], "atoms": ["C1 0.00 0.00 0.00", "O2 0.60 0.96 0.45", "Si3 0.12 -0.43 -1.86", "C4 -0.82 -0.91 0.88", "H -0.74 -0.61 1.93", "H -1.86 -0.89 0.55", "H -0.48 -1.94 0.75", "O 0.79 0.76 -2.70", "O -1.37 -0.79 -2.40", "O 1.05 -1.75 -1.96", "H 2.97 0.11 0.53", "H -0.68 3.23 0.57", "H 1.02 3.56 0.84", "Si -2.84 -0.11 -2.38", "Si 0.90 -3.31 -2.38", "C 0.09 4.00 0.47", "Si 1.53 2.19 -2.78", "H 3.70 1.60 1.11", "C 3.84 0.76 0.43", "O -2.67 1.43 -1.92", "O 2.80 2.26 -1.79"]}, "run_times": ["the ground state of a slab in VASP, in PBEsol and then r²SCAN and then HSE06, with its answer to a field (130 atoms): 1,001 s on 16 vCPUs (AMD EPYC).", "a core hole of a slab in VASP, in PBEsol and then r²SCAN and then HSE06, 4 runs (130 atoms): 601 to 897 s each on 16 vCPUs (AMD EPYC)."]}